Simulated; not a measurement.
{"formula": "InPuVCl6", "space_group": "P-31c", "property": "electric field gradients and quadrupole couplings", "method": {"name": "r²SCAN+U (U = 1 eV on Pu and 1 eV on V)", "program": "dft", "known_error": "In our tests on 74 crystals, none a known magnet or with a U, 83 quadrupole couplings lay typically 10% from the measured ones, but small ones can be far off, and in four salts with nearly degenerate d orbitals Fe's Mössbauer splittings were mostly 1.6 to 3 times too large."}, "notes": ["The gradients are for atoms at rest. Vzz is the tensor's principal value of largest size. A coupling is the size of eQVzz/h, for the isotope's tabulated quadrupole moment Q (Stone, IAEA, INDC(NDS)-0833, 2021).", "Spin–orbit coupling is left out, which can move the gradients at and beside In and Pu. In our tests it moved some heavy elements' by next to nothing, and Bi's in Bi₂Se₃ by over half.", "The remaining notes are on the crystal's structure and ground state.", "In our tests on five chlorides and bromides, the gap in r²SCAN with a U was up to 1.5 eV too narrow.", "r²SCAN+U can choose the wrong magnetic order, or give one to a crystal that really has none."], "caution": "The crystal's structure or ground state is in some doubt; see the notes after the results.", "values": {"sites": {"In": {"Vzz_1e21_V_per_m2": -1.47, "asymmetry": 0.25, "isotope": "115In", "quadrupole_coupling_size_MHz": 27.5, "highest_NQR_line_MHz": 4.56}, "Pu": {"Vzz_1e21_V_per_m2": null}, "V": {"Vzz_1e21_V_per_m2": -0.172, "asymmetry": 0.7, "isotope": "51V", "quadrupole_coupling_size_MHz": 0.217, "highest_NQR_line_MHz": 0.044}, "Cl": {"Vzz_1e21_V_per_m2": -5.91, "asymmetry": 0.47, "isotope": "35Cl", "quadrupole_coupling_size_MHz": 11.7, "highest_NQR_line_MHz": 6.04}}}, "structure": {"cell": {"a": 6.815, "c": 13.831}, "sites": [["In", "2b", 0, 0, 0], ["Pu", "2c", "1/3", "2/3", 0.25], ["V", "2d", "2/3", "1/3", 0.25], ["Cl", "12i", 0.0254, 0.3767, 0.6438]], "relaxed_in": "r²SCAN+U (U = 1 eV on Pu and 1 eV on V)", "starting_structure": "a calculated one from the Alexandria database"}, "ground_state": {"method": "r²SCAN+U", "program": "dft", "energy_above_hull_meV_per_atom": 39, "magnetic_order": "antiferromagnetic"}, "notes_on_the_results": {"notes": ["In 10²¹ V/m², Vzz comes out as +14.8 (asymmetry 0.04) at Pu. That isn't given as a value, since the f shell may be partly filled, and this calculation can't be relied on for which of its orbitals are filled.", "By Löwdin's projections, Cl's p orbital along the axis of Vzz holds 1.89 electrons, and the two across it 1.78 each on average. These counts move charge from anions to cations, so they compare only between sites with like neighbours, and to about 0.03 electron. In our tests an imbalance of under 0.2 electron followed the gradient poorly.", "The gradients are those of the magnetic state, whose order, uneven filling of the orbitals or slight distortion can give a site a gradient or an asymmetry that the structure's symmetry forbids. Where it makes a site's atoms differ, the largest is given. Vzz runs from −5.91 to −5.41 at Cl. An NQR line leaves out the hyperfine field of that order, which would split it.", "The remaining notes are on the crystal's structure and ground state.", "The ground state's moments on plutonium are the spins alone, without the orbital moments that spin–orbit coupling brings. The real moments on plutonium, and their order, may be quite different, or they may vanish.", "An order of the f orbitals strains the crystal by up to 0.2% and shifts atoms by up to 0.02 Å, which is averaged out in the structure that is given.", "The electrons with a U may settle in several states, and this is the lowest that a search found in this cell.", "The ground state's band edges weren't searched for again with spin–orbit coupling, so its gap with that may be too wide."]}, "run_times": {"this_property": ["r²SCAN+U single point with electric field gradients (36 atoms, 32 k-points, spin-polarised): 1.8 min on 16 vCPUs (Intel Xeon).", "r²SCAN+U single point (36 atoms, 32 k-points, spin-polarised): 2.9 min on 16 vCPUs (Intel Xeon).", "Together these used 74 vCPU-minutes."]}}